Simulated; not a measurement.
{"formula": "DyPt3B", "space_group": "P4mm", "property": "Seebeck coefficient against doping and temperature", "of": {"carriers": "holes"}, "method": {"name": "Boltzmann equation at a constant relaxation time, on HSE06's bands without spin–orbit coupling, as our own script fitted them to its levels and r²SCAN's", "program": "Our DFT code and BoltzTraP2 26.3.1", "known_error": "In our tests on five undoped semimetals at 300 K, it had the wrong sign in two, and missed the measured coefficients by 8 to 79 μV/K, while it gave another, Fe₂VAl, a false gap of about 1 eV. In later tests with our DFT code on ScAs and WSi₂, whose bands overlap by over 1 eV, it had the right signs, and missed their small coefficients by up to 7 μV/K. Our only test on a doped crystal whose bands overlap by over 0.1 eV in r²SCAN was Cu₃SbSe₄, which is really a semiconductor, and there it missed measured coefficients by up to 370 μV/K. Those tests were with spin–orbit coupling."}, "notes": ["Each mass is that of one parabolic band with as many holes and the same conductivity or Seebeck coefficient. Those are of the holes alone, and count the undoped crystal's own among them.", "The values without an axis are for grains of all orientations side by side.", "While one sign of carrier conducts, the coefficient depends on how the relaxation time changes with energy, and not on its length. The second set of values has scattering in proportion to the density of states, which in doped crystals missed measurements by more, nearly always falling short, and sometimes had the wrong sign. Among undoped semimetals it had the measured sign in CoSi, NbP, NbAs, TaAs and ScAs, but on r²SCAN's bands not in Fe₂VAl.", "Doping only moves the Fermi level in the static crystal's bands, which is crude at 10²¹ per cm³. Phonon drag and polarons are left out, and whether the crystal can be so doped or so heated isn't calculated.", "The remaining notes are on the crystal's structure and ground state.", "Dy is calculated as trivalent, with its 4f electrons held in the core, so their moment and levels are left out. Its PAW file is pslibrary's, regenerated with an added f projector that was set by agreement with VASP.", "The ground state's values with spin–orbit coupling are our DFT code's without it, plus the changes that VASP finds in r²SCAN, since our DFT code can't add it with our PAW files that hold 4f electrons in the core."], "caution": "Some of these results are doubtful; see the notes after them.", "structure": {"cell": {"a": 3.952, "c": 5.041}, "sites": [["Dy", "1a", 0, 0, 0], ["Pt", "1b", 0.5, 0.5, 0.1229], ["Pt", "2c", 0.5, 0, 0.5233], ["B", "1b", 0.5, 0.5, 0.716]], "relaxed_in": "r²SCAN", "starting_structure": "a calculated one from the Open Quantum Materials Database"}, "values": {"net_doping_per_cm3": [1e+18, 1e+19, 1e+20, 1e+21], "seebeck_coefficient_microvolt_per_K": {"300 K": [2, 2, 2, 3], "600 K": [3, 3, 3, 4], "900 K": [3, 3, 3, 6]}, "seebeck_coefficient_with_scattering_by_density_of_states_microvolt_per_K": {"300 K": [5, 5, 6, 4], "600 K": [4, 4, 5, 6], "900 K": [3, 3, 3, 4]}, "seebeck_coefficient_by_axis_microvolt_per_K": {"a": {"300 K": [4, 4, 4, 5], "600 K": [6, 6, 7, 8], "900 K": [8, 8, 8, 11]}, "c": {"300 K": [-1, -1, -1, -1], "600 K": [-3, -3, -3, -2], "900 K": [-5, -5, -5, -2]}}, "conductivity_over_relaxation_time_1e18_per_ohm_m_s": {"300 K": [430, 430, 430, 440], "600 K": [430, 430, 430, 440], "900 K": [430, 430, 440, 440]}, "conductivity_over_relaxation_time_by_axis_1e18_per_ohm_m_s": {"a": {"300 K": [390, 390, 400, 420], "600 K": [400, 400, 400, 420], "900 K": [400, 400, 400, 420]}, "c": {"300 K": [500, 500, 500, 490], "600 K": [500, 500, 500, 490], "900 K": [500, 500, 500, 490]}}, "undoped_seebeck_coefficient_microvolt_per_K": {"300 K": 2, "600 K": 3, "900 K": 3}, "undoped_seebeck_coefficient_with_scattering_by_density_of_states_microvolt_per_K": {"300 K": 5, "600 K": 4, "900 K": 3}, "undoped_seebeck_coefficient_by_axis_microvolt_per_K": {"a": {"300 K": 4, "600 K": 6, "900 K": 8}, "c": {"300 K": -1, "600 K": -3, "900 K": -5}}, "undoped_conductivity_over_relaxation_time_1e18_per_ohm_m_s": {"300 K": 430, "600 K": 430, "900 K": 430}, "undoped_conductivity_over_relaxation_time_by_axis_1e18_per_ohm_m_s": {"a": {"300 K": 390, "600 K": 400, "900 K": 400}, "c": {"300 K": 500, "600 K": 500, "900 K": 500}}, "undoped_carriers_of_each_sign_per_cm3": {"300 K": 2.8e+21, "600 K": 2.8e+21, "900 K": 2.8e+21}, "fermi_level_below_the_valence_band_top_eV": {"300 K": [1.48, 1.48, 1.49, 1.58], "600 K": [1.48, 1.48, 1.49, 1.58], "900 K": [1.48, 1.49, 1.49, 1.58]}, "conductivity_mass_in_electron_masses": {"300 K": [0.38, 0.38, 0.38, 0.38], "600 K": [0.38, 0.38, 0.38, 0.38], "900 K": [0.38, 0.38, 0.38, 0.38]}, "seebeck_mass_in_electron_masses": {"300 K": [0.86, 0.86, 0.86, 0.83], "600 K": [0.76, 0.76, 0.77, 0.79], "900 K": [0.73, 0.73, 0.74, 0.79]}, "highest_power_factor_over_relaxation_time_1e10_W_per_m_K2_s": {"300 K": 0.32, "600 K": 0.86, "900 K": 1.7}, "doping_at_that_power_factor_per_cm3": {"300 K": 1e+21, "600 K": 1e+21, "900 K": 1e+21}, "seebeck_coefficient_at_that_power_factor_microvolt_per_K": {"300 K": 3, "600 K": 4, "900 K": 6}, "overlap_of_these_bands_eV": 2.64}, "ground_state": {"method": "r²SCAN", "program": "our DFT code", "energy_above_hull_meV_per_atom": 0, "magnetic_order_without_4f_moments": "none"}, "notes_on_the_results": {"notes": ["The bands are r²SCAN's, corrected by a fit to HSE06's own levels at 68 k-points. Near the edges the fit misses a point that is left out of it by about 7 meV, on average.", "The bands have an overlap of 2.64 eV, against an overlap of 2.19 eV in r²SCAN. A narrow gap or an overlap can change much with the method, and these results with it. The 4f electrons of Dy are held in the core. That leaves out their moments, which would scatter the carriers, and their levels, which may lie in the gap and trap them.", "Within 0.3 eV of their top, the valence bands have maxima at Z (one valley). Valleys with a barrier of under 15 meV between them count as one.", "These bands leave out spin–orbit coupling, which our DFT code can't give with the PAW files that we made to hold 4f in the core. It would change the coefficient wherever it splits or moves a band's edge. In VASP's r²SCAN, the bands have an overlap of 2.10 eV with it, and an overlap of 2.20 eV without.", "BoltzTraP2 interpolated the bands from 809 k-points that symmetry leaves distinct, and misses further points in and around the overlap by about 4 meV.", "If the real crystal has a gap, even HSE06 may leave it too narrow or closed, since the structure was relaxed without one, which can move the bonds that set it.", "The undoped crystal's own electrons and holes change the coefficient by 10 μV/K or more up to 10²⁰ per cm³ at 300 K, up to 10²¹ at 600 K and up to 10²¹ at 900 K, and the second set's often at heavier doping and lower temperature too. Those values hang on the overlap, and on giving electrons and holes the same relaxation time.", "The undoped values hang on the overlap, and the coefficient above all on the assumption that electrons and holes have the same relaxation time.", "The highest power factor is sought among the dopings of 10¹⁷ to 10²¹ per cm³ that give the coefficient the carriers' own sign, and leave the Fermi level within 0.5 eV of the overlap. At 300, 600 and 900 K it is still rising at one of those limits. At 300, 600 and 900 K its coefficient is under 100 μV/K in size, so the carriers' own conduction of heat would leave a poor thermoelectric."]}, "run_times": {"this_property": ["Our DFT code, r²SCAN single point with band energies, 8 runs (5 atoms, 640 k-points): from 9 s (bands at 8 k-points) to 22 s (bands at 271 k-points) on 4 vCPUs (AMD EPYC), summing to 2.0 min.", "Gaussian-process model of a hybrid's correction to the bands, 3 runs: 2 s each on 4 vCPUs (AMD EPYC), summing to 6 s.", "Our DFT code, HSE06 single point with band energies, 2 runs (5 atoms, 108 k-points, light settings): 1.7 min (bands at 20 k-points) and 2.6 min (bands at 28 k-points) on 16 vCPUs (AMD EPYC).", "BoltzTraP2, band interpolation and Boltzmann transport (5 atoms, 11 bands, 809 irreducible k-points): 56 s on 4 vCPUs (AMD EPYC).", "BoltzTraP2, band interpolation and search for valleys (5 atoms, 11 bands, 809 irreducible k-points): 47 s on 4 vCPUs (AMD EPYC).", "Together these used 83 vCPU-minutes."]}}